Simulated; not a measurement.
{"formula": "VCoAl", "space_group": "Cmcm", "property": "electric field gradients and quadrupole couplings", "method": {"name": "r²SCAN", "program": "dft", "known_error": "In our tests on 74 crystals, none a known magnet or with a U, 83 quadrupole couplings lay typically 10% from the measured ones, but small ones can be far off, and in four salts with nearly degenerate d orbitals Fe's Mössbauer splittings were mostly 1.6 to 3 times too large."}, "notes": ["The gradients are for atoms at rest. Vzz is the tensor's principal value of largest size. A coupling is the size of eQVzz/h, for the isotope's tabulated quadrupole moment Q (Stone, IAEA, INDC(NDS)-0833, 2021).", "The gradients are those of the magnetic state, whose order, uneven filling of the orbitals or slight distortion can give a site a gradient or an asymmetry that the structure's symmetry forbids. Where it makes a site's atoms differ, the largest is given. An NQR line leaves out the hyperfine field of that order, which would split it.", "The remaining notes are on the crystal's structure and ground state.", "r²SCAN puts the magnetic metals Cr, Fe and Co too low in energy beside many of their compounds, so one that has been made can seem unstable, most of all where that element is among its competing phases.", "r²SCAN can give a metal moments that are too large, or that the real one lacks, and can choose the wrong order."], "caution": "Some of these results are doubtful; see the notes after them.", "values": {"sites": {"V": {"Vzz_1e21_V_per_m2": -3.28, "asymmetry": 0.14, "isotope": "51V", "quadrupole_coupling_size_MHz": 4.13, "highest_NQR_line_MHz": 0.883}, "Co": {"Vzz_1e21_V_per_m2": 3.41, "asymmetry": 0.27, "isotope": "59Co", "quadrupole_coupling_size_MHz": 34.7, "highest_NQR_line_MHz": 7.37}, "Al": {"Vzz_1e21_V_per_m2": 0.65, "asymmetry": 0.31, "Vzz_axis": "along a", "isotope": "27Al", "quadrupole_coupling_size_MHz": 2.3, "highest_NQR_line_MHz": 0.679}}}, "structure": {"cell": {"a": 2.911, "b": 12.526, "c": 3.974}, "sites": [["V", "4c", 0, 0.2428, 0.25], ["Co", "4c", 0, 0.583, 0.25], ["Al", "4c", 0, 0.9207, 0.25]], "relaxed_in": "r²SCAN", "starting_structure": "a calculated one from the Alexandria database"}, "ground_state": {"method": "r²SCAN", "program": "dft", "energy_above_hull_meV_per_atom": 48, "magnetic_order": "antiferromagnetic"}, "notes_on_the_results": {"notes": ["By Löwdin's projections, Al's p orbital along the axis of Vzz holds 0.81 electrons, and the two across it 0.88 each on average. These counts move charge from anions to cations, so they compare only between sites with like neighbours, and to about 0.03 electron. In our tests an imbalance of under 0.2 electron followed the gradient poorly.", "At V and Co, a coarser mesh of k-points may change the gradient by up to a quarter, or by 0.04 × 10²¹ V/m² where it is small."]}, "run_times": {"this_property": ["r²SCAN single point with electric field gradients, 2 runs (6 atoms, spin-polarised): 98 s (2,500 k-points) and 3.1 min (5,390 k-points) on 16 vCPUs (AMD EPYC).", "r²SCAN single point (6 atoms, 1,280 k-points, spin-polarised): 2.3 min on 4 vCPUs (AMD EPYC).", "Together these used 85 vCPU-minutes."]}}